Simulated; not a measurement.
{"formula": "Cu2MgSnS4", "space_group": "I-42m", "property": "point defect", "of": {"defect": "interstitial H"}, "method": {"name": "r²SCAN supercell at one k-point, searched from several starting structures in PBEsol, corrected for its size, and set against HSE06's band edges", "program": "VASP 6.6.1, with our DFT code for the band edges and the permittivity, and pydefect 0.10.1 for the correction", "known_error": "Hydrogen's levels were 0.07 eV from measured ones on average in eight semiconductors; formation energies were 0.5 eV off for Schottky and Frenkel pairs, nearly all in halides, and a like calculation of neutral oxygen vacancies was 0.8 eV off."}, "notes": ["Charges from +1 to −1 were calculated, in a supercell of 48 atoms whose images lie 10.3 Å apart. There, at one mean-value k-point, away from Γ, VASP relaxed eleven defect structures with PBEsol, and then, with r²SCAN, the best at each charge that the defect held. A relaxation stops, often at its first step in the second functional, once it is predicted to gain under 4 meV more in the first or 8 meV in the second, and that gain is counted. One that runs out of steps may have up to 50 meV left. The size correction (after Kumagai and Oba) uses a static permittivity of 9.9 to 10.2 by axis.", "H₂ is taken as no richer than at 1000 K and 1 bar, and all else is at 0 K. Steam and hydrogen's other gaseous compounds are counted only as solids at 0 K, so in a crystal that hydrogen reduces easily the true formation energy is higher.", "Only its likeliest places were calculated, so a lower one may have been missed. Only the nearest neighbours are listed, so longer bonds may be left out.", "The remaining notes are on the crystal's structure and ground state.", "r²SCAN puts Cu's and Ag's filled d levels too high, so such a compound's gap is typically 0.6 to 1.1 eV too narrow, and can close."], "caution": "Some of these results are doubtful; see the notes after them.", "structure": {"cell": {"a": 5.523, "c": 10.813}, "sites": [["Cu", "4d", 0, 0.5, 0.25], ["Mg", "2a", 0, 0, 0], ["Sn", "2b", 0, 0, 0.5], ["S", "8i", 0.2484, 0.2484, 0.3641]], "relaxed_in": "r²SCAN", "starting_structure": "a calculated one, made by putting other elements into a structure from the Materials Project or the Crystallography Open Database and relaxing it with the learned potential PET-OMat"}, "values": {"host_band_gap_eV": 1.48, "stable_charges": [1, -1], "transition_levels": [{"charges": "+1/-1", "above_valence_band_eV": 1.14, "below_conduction_band_eV": 0.34}], "formation_energy_with_fermi_level_at_valence_band_top_eV": {"+1": 0.77, "0": 2.21, "-1": 3.05}, "formation_energy_with_fermi_level_in_mid_gap_eV": 1.51, "growth_for_these_energies": {"favours_the_defect": "most", "chemical_potentials_from_elements_at_0_K_eV": {"H": -0.71}, "in_equilibrium_with": ["H₂ gas at 1000 K and 1 bar"]}}, "ground_state": {"method": "r²SCAN", "program": "our DFT code", "energy_above_hull_meV_per_atom": 19, "magnetic_order": "none"}, "notes_on_the_results": {"notes": ["Aligned by the mean electrostatic potential, HSE06's valence-band top lies 0.73 eV below r²SCAN's, and its conduction-band bottom 0.11 eV above r²SCAN's, whose gap is 0.64 eV with the supercell's settings. These values leave out spin–orbit coupling, which narrows the ground state's gap by 0.03 eV. Unless it is said below, a deep level stays put while those edges move, so its depth changes by that edge's shift.", "The level (+1/−1) takes more than one electron at once (negative U), and there the charge 0 lies 0.30 eV higher.", "At a charge of +1, it has 1 S at 1.39 Å. At a charge of −1, it has 1 Sn at 1.82 Å and 1 Mg at 2.02 Å.", "The following capture's numbers are only for information, and aren't settled, since its level may in truth be shallow. At a charge of −1 the defect can capture a hole from the valence-band top, which frees 0.84 eV. Its luminescence isn't settled, since with the atoms held the charge of 0 didn't stay on the defect, so these numbers are only for information. The atoms then rearrange, by 8.8 amu^½ Å in mass-weighted distance, and give 0.06 eV to phonons, so the emission peaks at 0.78 eV. Of that relaxation, 0.03 eV is the correction for the cell's size, mostly for the ions' polarisation beyond it. The motion and its forces are only those within the cell. An atom moves by 1.5 Å or more, so that distance is too long if a like site lies nearer. They relax too little within the cell for the phonons' energy to be told from noise, but by a classical estimate the band is 0.13 eV wide at half its height at 300 K. As it came, that energy is 32 meV, for a Huang–Rhys factor of 1.8, which is only for information. The two states' parabolas cross 2.7 eV up, which is the classical barrier to capture without light. Any error in HSE06's gap passes into these energies. This capture is at the level (0/−1), 0.84 eV above the valence-band top and 0.64 eV below the conduction-band bottom. That isn't among the levels above, since the state at a charge of 0 misses being stable by 0.30 eV where it comes nearest. In that state, with one unpaired electron and 71% of the atoms' spin on one Sn and three S, it has 1 S at 1.38 Å.", "These further numbers aren't settled. At a charge of 0 the search for a trapped electron found one that is bound by 0.23 eV, but only 25% of it lies on its leading atom. The distortion that traps the electron costs 0.40 eV, so that its light would peak at 0.85 eV."]}, "run_times": {"this_property": ["Our DFT code, HSE06 single point with band energies (8 atoms, 5×5×5 k-mesh, bands at 1 k-point): 47 s on 16 vCPUs (AMD EPYC).", "Our DFT code, r²SCAN single point with band energies (8 atoms, 147 k-points, bands at 4 k-points): 9 s on 4 vCPUs (AMD EPYC).", "Our DFT code, r²SCAN DFPT Γ-point phonons, permittivity and Born charges with their ground state (8 atoms, 245 k-points, 980-point k-mesh for the density and further k-points of its own for the field's response): 80 s on 16 vCPUs (AMD EPYC).", "pydefect, finite-size charge corrections, 16 runs: 2 to 3 s each on 4 vCPUs, summing to 33 s.", "Its runs, timed or not, include those on the perfect crystal, and any on an element, but not those behind its hull of competing phases."]}}